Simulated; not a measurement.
{"formula": "Sc2HfCu", "space_group": "P4/mmm", "property": "plasma frequency and Fermi velocity", "method": {"name": "r²SCAN", "program": "The DFT code and BoltzTraP2 26.3.1", "known_error": "In our tests on 28 metals, its plasma frequencies missed the measured ones by 13% in the median and were mostly too high, most of all in the magnets Fe and FeSn, at 1.7 and 2.6 times the measured."}, "notes": ["BoltzTraP2 interpolated the bands from 594 irreducible k-points. The sums over the Fermi surface are at 300 K, without spin–orbit coupling. The plasma frequency is Drude's, unscreened. All electrons are taken to have one mean free path λ, which isn't calculated. Correlations that make electrons heavier are left out."], "structure": {"cell": {"a": 3.168, "c": 8.002}, "sites": [["Sc", "2g", 0, 0, 0.2874], ["Hf", "1c", 0.5, 0.5, 0], ["Cu", "1d", 0.5, 0.5, 0.5]], "relaxed_in": "r²SCAN", "starting_structure": "a calculated one from the Alexandria database"}, "values": {"plasma_frequency_eV": 3.73, "rms_fermi_velocity_1e5_m_per_s": 3.25, "resistivity_times_mean_free_path_1e-16_ohm_m2": 12.1, "lowest_plasma_frequency_eV": 2.95, "highest_plasma_frequency_eV": 4.07, "resistivity_times_mean_free_path_along_best_axis_1e-16_ohm_m2": 10.3, "resistivity_times_mean_free_path_along_worst_axis_1e-16_ohm_m2": 18.8}, "ground_state": {"method": "r²SCAN", "program": "dft", "energy_above_hull_meV_per_atom": 75, "magnetic_order": "none"}, "notes_on_the_results": {"notes": ["The plasma frequency is 4.07 eV in the ab plane and 2.95 along c, with a root mean square of 3.73. On their own k-mesh, these sums have 1.01 states per eV and atom at the Fermi level.", "The resistivity times λ is 10.3 × 10⁻¹⁶ Ω m² in the ab plane and 18.8 along c, with a harmonic mean of 12.1."]}, "run_times": {"this_property": ["r²SCAN single point with band energies, 5 runs (4 atoms, 576 k-points): from 21 s (bands at 105 k-points) to 29 s (bands at 320 k-points) on 4 vCPUs (Intel Xeon), summing to 2.2 min.", "BoltzTraP2, band interpolation and Boltzmann transport, 3 runs (4 atoms, 5 bands): from 5 s (105 irreducible k-points) to 8 s (594 irreducible k-points) on 4 vCPUs (AMD EPYC), summing to 18 s.", "Together these used 10 vCPU-minutes."]}}